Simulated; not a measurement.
{"formula": "Sc2Zn3Al", "space_group": "Fmmm", "property": "Bader charges", "method": {"name": "r²SCAN, with Bader's analysis of the density", "program": "our DFT code", "known_error": "In our tests on over 100 crystals, our DFT code's and VASP's mean charges of an element differed by 0.01 e in the median, and by about 0.3 e at most, in perchlorates, where our DFT code's match a calculation with all the electrons."}, "notes": ["A Bader charge is not an oxidation state: in a salt it's usually smaller, and in an alloy it also counts how the atoms share the space.", "Our own script averages the atoms' charges, and gives any maximum of the density on a bond between two like atoms of a non-metal or metalloid to those atoms.", "Electrons between the atoms, as in an electride, count as an atom's unless the density has a maximum there."], "caution": "The crystal's structure or ground state is in some doubt; see the notes after the results.", "structure": {"cell": {"a": 6.388, "b": 8.694, "c": 15.052}, "sites": [["Sc", "8f", 0.25, 0.25, 0.25], ["Sc", "8g", 0.2472, 0, 0], ["Zn", "8i", 0, 0, 0.1655], ["Zn", "16m", 0, 0.2489, 0.0826], ["Al", "8i", 0, 0, 0.3335]], "relaxed_in": "r²SCAN", "starting_structure": "a calculated one from the Alexandria database"}, "values": {"mean_charges_e": {"Sc": 1.46, "Zn": -1.02, "Al": 0.14}, "mean_basin_volumes_Å3": {"Sc": 12.1, "Zn": 21.1, "Al": 17.2}}, "ground_state": {"method": "r²SCAN", "program": "our DFT code", "energy_above_hull_meV_per_atom": 8, "magnetic_order": "ferromagnetic"}, "notes_on_the_results": {"notes": ["The remaining notes are on the crystal's structure and ground state.", "DFT often gives a metal weak moments that the real one lacks, so this one's may not be real."]}, "run_times": {"this_property": ["Our DFT code, r²SCAN single point with Bader charges (12 atoms, 504 k-points, spin-polarised): 48 s on 16 vCPUs (AMD EPYC)."]}}